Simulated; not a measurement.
{"formula": "Ag2CdSnTe2Se2", "space_group": "Fmm2", "property": "Seebeck coefficient against doping and temperature", "of": {"carriers": "electrons"}, "method": {"name": "Boltzmann equation at a constant relaxation time, on r²SCAN's bands with spin–orbit coupling and without rVV10", "program": "The DFT code and BoltzTraP2 26.3.1", "known_error": "In our tests on six undoped semimetals at 300 K, it had the wrong sign in four, and missed the measured coefficients by 9 to 177 μV/K. In later tests with the DFT code on ScAs and WSi₂, whose bands overlap by over 1 eV, it had the right signs, and missed their small coefficients by up to 7 μV/K. In our tests on 18 doped crystals with gaps under 1 eV in r²SCAN, it missed 76 measured coefficients by 24 μV/K in the median, and nine in ten by under 100."}, "notes": ["BoltzTraP2 interpolated the bands from 315 k-points that symmetry leaves distinct, and misses further points near the edges by about 2 meV.", "The undoped values hang on the gap, and the coefficient above all on the assumption that electrons and holes have the same relaxation time.", "Each mass is that of one parabolic band with as many electrons and the same conductivity or Seebeck coefficient. Those are of the electrons alone, and count the undoped crystal's own among them.", "The values without an axis are for grains of all orientations side by side.", "While one sign of carrier conducts, the coefficient depends on how the relaxation time changes with energy, and not on its length. The second set of values has scattering in proportion to the density of states, which in doped crystals missed measurements by more, nearly always falling short, and sometimes had the wrong sign.", "Doping only moves the Fermi level in the static crystal's bands, which is crude at 10²¹ per cm³. Phonon drag and polarons are left out, and whether the crystal can be so doped or so heated isn't calculated.", "The remaining notes are on the crystal's structure and ground state.", "r²SCAN+rVV10 puts Cu's and Ag's filled d levels too high, so such a compound's gap is typically 0.6 to 1.1 eV too narrow, and can close."], "caution": "Some of these results are doubtful; see the notes after them.", "structure": {"cell": {"a": 8.651, "b": 8.917, "c": 12.577}, "sites": [["Ag", "8b", 0.25, 0.25, 0], ["Cd", "4a", 0, 0, 0.227], ["Sn", "4a", 0, 0, 0.733], ["Te", "8c", 0, 0.2483, 0.8635], ["Se", "8d", 0.2396, 0, 0.6099]], "relaxed_in": "r²SCAN+rVV10", "starting_structure": "a calculated one from the Open Quantum Materials Database"}, "values": {"net_doping_per_cm3": [1e+18, 1e+19, 1e+20, 1e+21], "seebeck_coefficient_microvolt_per_K": {"300 K": [-74, -62, -43, null], "600 K": [-44, -101, -85, null], "900 K": [-41, -73, -119, null]}, "seebeck_coefficient_with_scattering_by_density_of_states_microvolt_per_K": {"300 K": [-75, -1, -3, null], "600 K": [-52, -21, 12, null], "900 K": [-36, -26, 15, null]}, "seebeck_coefficient_by_axis_microvolt_per_K": {"a": {"300 K": [-34, -53, -45, null], "600 K": [39, -61, -87, null], "900 K": [59, 11, -116, null]}, "b": {"300 K": [-117, -67, -43, null], "600 K": [-140, -134, -87, null], "900 K": [-163, -164, -130, null]}, "c": {"300 K": [-110, -69, -42, null], "600 K": [-102, -123, -80, null], "900 K": [-109, -123, -112, null]}}, "conductivity_over_relaxation_time_1e18_per_ohm_m_s": {"300 K": [0.58, 2.1, 10, null], "600 K": [1.6, 2.2, 9.9, null], "900 K": [3.3, 3.6, 9.2, null]}, "conductivity_over_relaxation_time_by_axis_1e18_per_ohm_m_s": {"a": {"300 K": [0.86, 2.5, 12, null], "600 K": [2.3, 2.7, 11, null], "900 K": [4.8, 4.9, 10, null]}, "b": {"300 K": [0.45, 1.9, 10, null], "600 K": [1.2, 2.0, 9.5, null], "900 K": [2.5, 2.9, 8.8, null]}, "c": {"300 K": [0.42, 1.9, 9.9, null], "600 K": [1.3, 2.0, 9.2, null], "900 K": [2.7, 3.0, 8.3, null]}}, "undoped_seebeck_coefficient_microvolt_per_K": {"300 K": -34, "600 K": -33, "900 K": -37}, "undoped_seebeck_coefficient_with_scattering_by_density_of_states_microvolt_per_K": {"300 K": -93, "600 K": -55, "900 K": -37}, "undoped_seebeck_coefficient_by_axis_microvolt_per_K": {"a": {"300 K": 25, "600 K": 54, "900 K": 65}, "b": {"300 K": -113, "600 K": -140, "900 K": -162}, "c": {"300 K": -89, "600 K": -96, "900 K": -107}}, "undoped_conductivity_over_relaxation_time_1e18_per_ohm_m_s": {"300 K": 0.48, "600 K": 1.6, "900 K": 3.3}, "undoped_conductivity_over_relaxation_time_by_axis_1e18_per_ohm_m_s": {"a": {"300 K": 0.77, "600 K": 2.3, "900 K": 4.8}, "b": {"300 K": 0.35, "600 K": 1.2, "900 K": 2.4}, "c": {"300 K": 0.33, "600 K": 1.2, "900 K": 2.6}}, "undoped_carriers_of_each_sign_per_cm3": {"300 K": 1.1e+18, "600 K": 5.9e+18, "900 K": 1.9e+19}, "fermi_level_above_the_conduction_band_bottom_eV": {"300 K": [0.04, 0.16, 0.38, null], "600 K": [0.09, 0.14, 0.36, null], "900 K": [0.13, 0.15, 0.32, null]}, "conductivity_mass_in_electron_masses": {"300 K": [0.09, 0.13, 0.27, null], "600 K": [0.14, 0.16, 0.28, null], "900 K": [0.21, 0.22, 0.31, null]}, "seebeck_mass_in_electron_masses": {"300 K": [0.074, 0.099, 0.31, null], "600 K": [0.11, 0.14, 0.32, null], "900 K": [0.2, 0.21, 0.34, null]}, "highest_power_factor_over_relaxation_time_1e10_W_per_m_K2_s": {"300 K": 2.0, "600 K": 7.9, "900 K": 17}, "doping_at_that_power_factor_per_cm3": {"300 K": 8e+19, "600 K": 3e+20, "900 K": 3e+20}, "seebeck_coefficient_at_that_power_factor_microvolt_per_K": {"300 K": -47, "600 K": -63, "900 K": -89}, "with_a_coefficient_of_at_least_100_microvolt_per_K": {"highest_power_factor_over_relaxation_time_1e10_W_per_m_K2_s": {"600 K": 6.1, "900 K": 16}, "doping_at_that_power_factor_per_cm3": {"600 K": 5e+19, "900 K": 2e+20}, "seebeck_coefficient_at_that_power_factor_microvolt_per_K": {"600 K": -100, "900 K": -100}}, "gap_of_these_bands_eV": 0.01}, "ground_state": {"method": "r²SCAN+rVV10", "program": "dft", "energy_above_hull_meV_per_atom": 49, "magnetic_order": "none"}, "notes_on_the_results": {"notes": ["The undoped crystal's own electrons and holes change the coefficient by 10 μV/K or more up to 10¹⁸ per cm³ at 300 K, up to 10¹⁹ at 600 K and up to 10¹⁹ at 900 K, and the second set's often at heavier doping and lower temperature too. Those values hang on the gap, and on giving electrons and holes the same relaxation time. r²SCAN usually makes a gap too narrow. HSE06 gives these bands a gap of 0.35 eV.", "The bands have next to no gap or overlap, against a gap or overlap of under 0.05 eV without spin–orbit coupling. A narrow gap or an overlap can change much with the method, and these results with it.", "Within 0.3 eV of their bottom, the conduction bands have minima at Γ (one valley) and at the zone-boundary point k = (1, 0, 0) (one valley, 0.24 eV higher). Here k is in the reciprocal axes of the conventional cell. Valleys with a barrier of under 15 meV between them count as one.", "If the real crystal has a gap, even HSE06 may leave it too narrow or closed, since the structure was relaxed without one, which can move the bonds that set it.", "A null Seebeck coefficient at one doping is where the Fermi level would lie over 0.5 eV beyond the gap, which wasn't calculated.", "The highest power factor is sought among the dopings of 10¹⁷ to 10²¹ per cm³ that give the coefficient the carriers' own sign, and leave the Fermi level within 0.5 eV of the gap. At 600 and 900 K it is still rising at one of those limits. At 300, 600 and 900 K its coefficient is under 100 μV/K in size, so the carriers' own conduction of heat would leave a poor thermoelectric."]}, "run_times": {"this_property": ["r²SCAN single point, 2 runs (8 atoms): 10 s (45 k-points) and 53 s (400 k-points) on 4 vCPUs (AMD EPYC).", "r²SCAN single point with band energies, 2 runs (8 atoms, 200 k-points): 23 s (bands at 161 k-points) and 35 s (bands at 504 k-points) on 16 vCPUs (AMD EPYC).", "r²SCAN single point with band energies (8 atoms, 200 k-points, bands at 12 k-points): 30 s on 4 vCPUs (AMD EPYC).", "r²SCAN+SOC single point with band energies, 4 runs (8 atoms, 245 k-points): from 43 s (bands at 33 k-points) to 97 s (bands at 155 k-points) on 16 vCPUs (AMD EPYC), summing to 4.9 min.", "BoltzTraP2, band interpolation and Boltzmann transport (8 atoms, 8 bands, 315 irreducible k-points): 9 s on 4 vCPUs (AMD EPYC).", "BoltzTraP2, band interpolation and search for valleys (8 atoms, 8 bands, 315 irreducible k-points): 8 s on 4 vCPUs (AMD EPYC).", "Together these used 1.7 vCPU-hours."]}}